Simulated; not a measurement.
{"formula": "Mn2SiO4", "space_group": "Pnma", "property": "the elastic constants, and the bulk, shear and Young's moduli", "method": {"name": "small strains, starting from the crystal as relaxed in r²SCAN+D4", "program": "our DFT code", "run_in": "r²SCAN+D4", "as_run": ["Our DFT code strained the relaxed crystal, in r²SCAN+D4."], "in_general": "The cell is strained slightly along each independent direction, its atoms are relaxed, and the elastic constants are read from the stresses, in the ground state's own method and magnetic order. The moduli are Hill's means for a dense polycrystal at 0 K. They say how a perfect crystal gives at first, and nothing of when it yields or breaks. Our DFT code, VASP or ABINIT gives the forces and stresses, and our own scripts fit the constants to them. Outside our DFT code they also relax the atoms, and they correct VASP's stress for its cutoff."}, "notes": ["Our DFT code strained the relaxed crystal, in r²SCAN+D4."], "structure": {"cell": {"a": 10.481, "b": 6.235, "c": 4.882}, "sites": [["Mn", "4a", 0, 0, 0], ["Mn", "4c", 0.2182, 0.25, 0.4837], ["Si", "4c", 0.4029, 0.25, 0.9266], ["O", "4c", 0.0477, 0.25, 0.7113], ["O", "4c", 0.4063, 0.25, 0.258], ["O", "8d", 0.1648, 0.5403, 0.2857]], "relaxed_in": "r²SCAN+D4", "starting_structure": "a measured one from the Crystallography Open Database"}, "values": {"bulk_modulus_in_GPa": 133, "shear_modulus_in_GPa": 52, "Young's_modulus_in_GPa": 137}, "notes_on_the_results": {"notes": ["Elastic constants in GPa (atoms relaxed under strains of about 1%, x along a and y in the plane of a and b): C₁₁ = 165, C₁₂ = 96.7, C₁₃ = 90.2, C₂₂ = 219, C₂₃ = 102, C₃₃ = 258, C₄₄ = 50.6, C₅₅ = 53.9, C₆₆ = 41.4.", "A polycrystal, by Hill's mean: bulk modulus 133 GPa, shear modulus 51.7 GPa, Young's modulus 137 GPa, Poisson's ratio 0.33.", "A scan of these strained cells with the program dftd4 found no sharp step in D4."]}, "run_times": {"this_calculation": ["Our DFT code, r²SCAN+D4 relaxation in a fixed cell for the elastic constants, 7 runs (28 atoms, 60 k-points, spin-polarised): from 41 s (3 steps) to 2.5 min (5 steps) on 16 vCPUs (AMD EPYC), summing to 10 min.", "dftd4, D4 dispersion coefficients under strain (28 atoms): 1 s on 4 vCPUs (AMD EPYC).", "Together these used 2.7 vCPU-hours."]}}